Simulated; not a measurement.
{"formula": "NaV2O5", "space_group": "Pmmn", "property": "relaxed structure and ground state", "method": {"name": "r²SCAN+rVV10", "program": "dft", "in_general": "The crystal is relaxed with density functional theory in a plane-wave PAW code, using r²SCAN+rVV10, with spin. That is r²SCAN, a meta-GGA functional, with the nonlocal rVV10 term for dispersion forces. DFT starts from a learned potential's guess (PET-MAD or PET-OMat) where that lies near the starting structure, and from the starting structure too where the guess goes far. A few collinear magnetic orders are tried wherever a moment survives, and the relaxation keeps the starting symmetry unless such an order lowers it. All this is at 0 K, for perfectly ordered crystals, without zero-point energy, spin–orbit coupling or a Hubbard U."}, "structure": {"origin_choice": 2, "cell": {"a": 3.59, "b": 11.222, "c": 4.666}, "sites": [["Na", "2a", 0.25, 0.25, 0.1436], ["V", "4e", 0.25, 0.5978, 0.385], ["O", "2b", 0.25, 0.75, 0.5092], ["O", "4e", 0.25, 0.0727, 0.4912], ["O", "4e", 0.25, 0.6134, 0.0419]], "relaxed_in": "r²SCAN+rVV10", "starting_structure": "a measured one from the Crystallography Open Database", "before_relaxation": {"space_group": "Pmmn", "origin_choice": 2, "cell": {"a": 3.61, "b": 11.311, "c": 4.8}, "sites": [["Na", "2a", 0.25, 0.25, 0.1408], ["V", "4e", 0.25, 0.5979, 0.3922], ["O", "2b", 0.25, 0.75, 0.5195], ["O", "4e", 0.25, 0.073, 0.4877], ["O", "4e", 0.25, 0.6145, 0.058]]}}, "values": {"volume_Å3_per_atom": 11.75, "density_g_per_cm3": 3.62, "formation_energy_eV_per_atom": -2.6, "cohesive_energy_eV_per_atom": 5.76, "band_gap_eV": 0.89, "least_direct_gap_eV": 0.91, "magnetic_order": "antiferromagnetic", "net_spin_moment_μB_per_formula_unit": 0.0, "largest_atomic_spin_moment_μB": 0.35}, "measured": ["Measured at 295 K: a = 3.610 Å, b = 11.311 Å and c = 4.800 Å (Meetsma et al., Acta Crystallographica C, 1998; COD 2007864). The relaxed volume is 4.1% smaller. In the measured cell, the relaxed fractional coordinates put every atom within 0.08 Å of its measured place."], "notes_on_the_results": {"notes": ["Relaxed NaV₂O₅: space group Pmmn, 16 atoms in the primitive cell, 11.75 Å³ per atom, 3.62 g/cm³", "Neighbours: Na has 8 O (2 at 2.42, 4 at 2.51 and 2 at 2.57 Å). V has 5 O at 1.61 to 1.98 Å [VO₅ square pyramid]. O1 has 2 V at 1.80 Å (143° apart) and 2 Na at 2.42 Å. O2 has 3 V (2 at 1.91 and 1 at 1.98 Å) and 1 Na at 2.57 Å. O3 has 1 V at 1.61 Å and 2 Na at 2.51 Å. The shortest V–V distance is 3.03 Å, Na–V 3.31 Å and Na–Na 3.59 Å.", "Formation energy: −2.600 eV per atom, from bcc Na (space group Im-3m), bcc V (space group Im-3m) and O₂ molecules.", "Magnetism: antiferromagnetic, with no net moment. Spins are opposed in half of the V–V pairs at 3.03 Å and in none at 3.42 Å. The pairs that O bridges at over 140° are V–O–V at 3.42 Å (143°), all parallel; and V–O–V at 3.59 Å (141°), all opposed. The moments within atomic spheres, whose radii are about 0.4 of each atom's shortest bond and so grow with it, are V ±0.35, O1 ±0.07, O3 ±0.05 μB.", "This is the lowest state found from 14 collinear starts. On the structure relaxed from parallel spins, rougher runs with fewer k-points give the states these energies in meV per V, by the share of V–V pairs that are opposed: this order (half at 3.04 Å, none at 3.41 Å, all at 3.59 Å, half at 4.59 Å and all at 4.67 Å), −12.6; half at 3.04 Å, none at 3.41 Å, all at 3.59 Å, half at 4.59 Å and none at 4.67 Å, −12.5; parallel, 0; none at 3.04 Å, none at 3.41 Å, none at 3.59 Å, all at 4.59 Å and all at 4.67 Å, +0.1; half at 3.04 Å, all at 3.41 Å, all at 3.59 Å, half at 4.59 Å and all at 4.67 Å (0.2 μB on V), +85. With each relaxed and with the full k-points, this state lies 13.6 meV per V below parallel spins. The list leaves out further states, from +6.1 up. In the list, the state at +85 is a metal.", "Band gap (r²SCAN+rVV10): 0.89 eV, indirect. The least direct gap is 0.91 eV. That is in the zone of the magnetic cell, which is twice as large as the crystal's primitive cell and folds its bands."]}, "run_times": {"this_calculation": ["r²SCAN+rVV10 single point, 7 runs (16 atoms): from 6 s (72 k-points, light settings) to 34 s (48 k-points, spin-polarised) on 4 vCPUs (AMD EPYC), summing to 2.6 min.", "r²SCAN+rVV10 single point, 13 runs (spin-polarised): from 8 s to 2.2 min (both of those: 16 atoms, 72 k-points, light settings) on 16 vCPUs, summing to 5.3 min.", "r²SCAN+rVV10 relaxation, 3 runs (spin-polarised): from 18 s (16 atoms, 100 k-points, 2 steps) to 64 s (32 atoms, 48 k-points, 5 steps) on 16 vCPUs (AMD EPYC), summing to 2.1 min.", "r²SCAN+rVV10 single point with band energies, 2 runs (32 atoms, 96 k-points, spin-polarised): 43 s (bands at 43 k-points) and 58 s (bands at 125 k-points) on 16 vCPUs (AMD EPYC).", "Together these used 2.6 vCPU-hours."]}}